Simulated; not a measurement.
{"formula": "C16H6O8Pb2", "space_group": "C2/m", "property": "point defect", "of": {"defect": "N on O's site", "site": ["O", "8j", 0.2047, 0.1908, 0.7917]}, "method": {"name": "r²SCAN+rVV10 supercell at one k-point, searched from several starting structures in PBEsol, corrected for its size, and set against HSE06's band edges", "program": "VASP 6.6.1, with our DFT code for the band edges and the permittivity, and pydefect 0.10.1 for the correction", "known_error": "Twenty-four acceptors' levels were 0.26 eV from measured ones on average, and mostly too deep; formation energies were 0.5 eV off for Schottky and Frenkel pairs, nearly all in halides, and a like calculation of neutral oxygen vacancies was 0.8 eV off."}, "notes": ["Charges from +1 to −1 were calculated, in a supercell of 96 atoms whose images lie 9.5 Å apart. There, at one mean-value k-point, away from Γ, VASP relaxed twelve defect structures with PBEsol, and then, with r²SCAN+rVV10, the best at each charge that the defect held. A relaxation stops, often at its first step in the second functional, once it is predicted to gain under 4 meV more in the first or 8 meV in the second, and that gain is counted. One that runs out of steps may have up to 50 meV left. The size correction (after Kumagai and Oba) uses a static permittivity of 5.8 to 9.5 by axis. Of two sites it is on the one that is lowest at a charge of −1, by 0.23 eV in PBEsol. Its other charges were started only there, and on another site its levels may differ.", "Only the nearest neighbours are listed, so longer bonds may be left out. In such a compound of Pb, HSE06's gap may be too wide as well as too narrow, and the levels' depths err with it. The edges' error also passes into the formation energies of charged states, and of those with a shallow or localised carrier.", "The remaining notes are on the crystal's structure and ground state.", "The gap in r²SCAN+rVV10 is typically 20 to 30% too narrow, by our tests."], "caution": "Some of these results are doubtful; see the notes after them.", "values": {"host_band_gap_eV": 3.25, "stable_charges": [0, -1], "transition_levels": [{"charges": "0/-1", "above_valence_band_eV": 1.44, "below_conduction_band_eV": 1.81}], "formation_energy_with_fermi_level_at_valence_band_top_eV": {"+1": 3.27, "0": 2.73, "-1": 4.17}, "formation_energy_with_fermi_level_in_mid_gap_eV": 2.54, "growth_for_these_energies": {"chemical_potentials_from_elements_at_0_K_eV": {"N": -1.03, "O": -2.38}, "in_equilibrium_with": ["the phases into which the crystal would decompose, in its place", "elemental C", "N₂ gas at 1000 K and 1 bar", "solid H₂O from the Materials Project", "solid PbCO₃ from the Materials Project", "solid Pb₃(CO₃)₂(OH)₂ from our own calculations"]}, "unpaired_electrons": {"0": 1, "-1": 0}, "capture_of_a_carrier": {"charge_before": 0, "captures": "electron", "zero_phonon_line_eV": 1.81, "relaxation_energy_eV": 1.09, "mean_phonon_energy_meV": 58, "huang_rhys_factor": null, "classical_barrier_to_nonradiative_capture_eV": 0.12, "emission_peak_if_radiative_eV": 0.72, "emission_width_at_300_K_eV": 0.66}}, "structure": {"cell": {"a": 9.13, "b": 18.686, "c": 4.608, "beta": 117.89}, "sites": [["Pb", "4g", 0, 0.2254, 0], ["H", "4i", 0.113, 0, 0.396], ["H", "8j", 0.0911, 0.3847, 0.7246], ["C", "4i", 0.1986, 0, 0.6556], ["C", "4i", 0.4344, 0, 0.3263], ["C", "8j", 0.1305, 0.4361, 0.8449], ["C", "8j", 0.1889, 0.1323, 0.6407], ["C", "8j", 0.2466, 0.4358, 0.1757], ["O", "8j", 0.1202, 0.1274, 0.3308], ["O", "8j", 0.2047, 0.1908, 0.7917]], "relaxed_in": "r²SCAN+rVV10", "starting_structure": "a measured one from the Crystallography Open Database"}, "ground_state": {"method": "r²SCAN+rVV10", "program": "our DFT code", "energy_above_hull_meV_per_atom": 172, "magnetic_order": "none"}, "notes_on_the_results": {"notes": ["Aligned by the mean electrostatic potential, HSE06's valence-band top lies 0.25 eV below r²SCAN+rVV10's, and its conduction-band bottom 0.36 eV above r²SCAN+rVV10's, whose gap is 2.64 eV with the supercell's settings. These values leave out spin–orbit coupling, which hardly changes the ground state's gap. Unless it is said below, a deep level stays put while those edges move, so its depth changes by that edge's shift.", "At a charge of −1, it has 1 C at 1.31 Å, where O had 1 C at 1.27 Å, and lies 0.3 Å off the site. At a charge of 0, with one unpaired electron and 76% of the atoms' spin on one N, it has 1 C at 1.31 Å, where O had 1 C at 1.27 Å.", "At a charge of +1 it or the atoms near it can rearrange, but the best such structure that was found misses being stable by 0.54 eV where it comes nearest: it has 1 C at 1.31 Å, where O had 1 C at 1.27 Å, and lies 1.1 Å off the site.", "By these energies the crystal can't form from H₂ and O₂ at 1000 K and 1 bar (−0.71 eV for H and −1.10 eV for O), so, of the growths that its competing phases allow, the one that needs the least of those gases is taken, whether or not it is the best. These energies put the crystal 172 meV per atom above its competing phases of other formulas, so it is taken as level with them, which narrows the chemical potentials' range or fixes them.", "At a charge of 0 the defect can capture an electron from the conduction-band bottom, which frees 1.81 eV. The atoms then move, by 7.4 amu^½ Å in mass-weighted distance, and give 1.09 eV to phonons, so the emission peaks at 0.72 eV. Of that relaxation, 0.28 eV is the correction for the cell's size, mostly for the ions' polarisation beyond it. The motion and its forces are only those within the cell. By the forces that set off that motion, the phonons' mean energy is 58 meV, and so the Huang–Rhys factor is 19. That makes the band 0.59 eV wide at half its height in the cold, and 0.66 eV at 300 K. The two states' parabolas cross 0.12 eV up, which is the classical barrier to capture without light. Any error in HSE06's gap passes into these energies. Stiff modes rule the phonons' mean energy, and far softer ones the atoms' motion, so that Huang–Rhys factor can't be trusted. In our tests in GaN, this method's emission peaks were 0.15 to 0.9 eV too low.", "No growth is in equilibrium with so unstable a crystal. Its own atoms' chemical potentials are on average 0.17 eV higher than those that are used, and one element's may be many times that, which would shift the formation energies, but not the levels."]}, "run_times": {"this_property": ["Our DFT code, r²SCAN single point (32 atoms, 36 k-points): 16 s on 4 vCPUs (AMD EPYC).", "Our DFT code, r²SCAN single point (32 atoms, 120 k-points): 10 s on 16 vCPUs (AMD EPYC).", "Our DFT code, r²SCAN single point with band energies, 3 runs (32 atoms, 36 k-points): from 9 s (bands at 33 k-points) to 14 s (bands at 99 k-points) on 16 vCPUs (AMD EPYC), summing to 32 s.", "Our DFT code, HSE06 single point with band energies (32 atoms, 36 k-points, bands at 1 k-point): 2.1 min on 16 vCPUs (AMD EPYC).", "Our DFT code, r²SCAN single point with band energies (32 atoms, 63 k-points, bands at 4 k-points): 6 s on 16 vCPUs (AMD EPYC).", "Our DFT code, r²SCAN DFPT Γ-point phonons, permittivity and Born charges with their ground state (32 atoms, 54 k-points, further k-points of its own for the field's response): 73 s on 16 vCPUs (AMD EPYC).", "pydefect, finite-size charge corrections, 13 runs: 2 to 3 s each on 4 vCPUs, summing to 29 s.", "Its runs, timed or not, include those on the perfect crystal, and any on an element, but not those behind its hull of competing phases."]}}